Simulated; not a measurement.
{"formula": "Ac3CuAl2O9", "space_group": "P-3m1", "property": "refractive index and optical absorption", "method": {"name": "r²SCAN by independent particles, moved to HSE06's gap, without excitons, local fields, phonons or spin–orbit coupling", "program": "dft", "known_error": "We have no test on magnets, and in our tests on 54 other crystals with direct gaps over 1.2 eV, it missed the refractive index measured below the gap by 3% on average."}, "notes": ["The onsets share the error of HSE06's gap. In our tests on nine magnetic oxides of copper, HSE06's gap was always wider than the measured one, by 1.4 eV on average.", "The remaining notes are on the crystal's structure and ground state.", "r²SCAN can choose the wrong magnetic order, or give one to a crystal that really has none."], "caution": "Some of these results are doubtful; see the notes after them.", "structure": {"cell": {"a": 5.492, "c": 6.736}, "sites": [["Cu", "1a", 0, 0, 0], ["Al", "2d", "1/3", "2/3", 0.341], ["Ac", "1b", 0, 0, 0.5], ["Ac", "2d", "1/3", "2/3", 0.8389], ["O", "3f", 0.5, 0, 0.5], ["O", "6i", 0.1704, 0.8296, 0.1715]], "relaxed_in": "r²SCAN", "starting_structure": "a calculated one from the Alexandria database"}, "values": {"refractive_index_at_long_wavelengths": 2.25, "electronic_permittivity": 5.06, "refractive_index_at_589_nm": 2.5, "refractive_index_at_589_nm_by_polarisation": {"across c": 2.54, "along c": 2.44}, "birefringence_at_long_wavelengths": 0.064, "birefringence_at_589_nm": 0.152, "abbe_number": null, "onset_of_direct_absorption_at_1_per_μm_eV": 2.41, "onset_above_band_gap_eV": 0.33, "onset_of_direct_absorption_at_10_per_μm_eV": 2.65, "direct_absorption_at_589_nm_per_μm": 0, "efficiency_of_an_ideal_solar_cell_0.5_μm_thick_by_direct_absorption_percent": 12.3}, "ground_state": {"method": "r²SCAN", "program": "dft", "energy_above_hull_meV_per_atom": 32, "magnetic_order": "antiferromagnetic"}, "notes_on_the_results": {"notes": ["Every transition is moved up by 1.25 eV, which makes the least direct gap 2.29 eV, as in HSE06. The band gap in HSE06 is 2.08 eV, and without phonons nothing is absorbed between the two.", "The transition across r²SCAN's least direct gap is weak: its Kane energy 2|p|²/m is 0.01 eV, as a mean over polarisations (0.02 across c and 0.00 along c). No transition at that point up to 3.0 eV higher has a mean Kane energy of 1 eV.", "The polarisations' onsets lie close together: their spread, from where one reaches 1 per μm to where all do, is 0.05 eV.", "Up to 9 eV, the mean ε₂, smoothed by 0.1 eV, has peaks of 5.7 at 3.1 eV and 1.3 at 5.0 eV.", "The mean index rises by 0.3938 from 656 to 486 nm, for an Abbe number of 3.8, which doesn't count, since the crystal absorbs at or near those wavelengths.", "Sunlight (AM1.5G) offers 12.9 mA/cm² above the band gap of 2.08 eV, of which a film 500 nm thick on a mirror, with no reflection at its front, absorbs 7.6 by direct transitions. With only the radiative loss of a perfect absorber with that gap, a film's efficiency would be 12.3%. That is as uncertain as the absorption near the edge.", "The shift exceeds the gap that it corrects, so the strength of the absorption near the edge is uncertain. Where that absorption is strong, the index is uncertain too, even at long wavelengths. In a magnet one shift for all transitions is crude, and those within an ion's own shell, which colour many such crystals, are missing. Its magnetic order, with its orbitals, has less symmetry than the given structure, and so adds to any difference between polarisations. Domains, or warmth, would average that part out.", "The order of its spins splits polarisations that the given structure makes alike, so the spread of the onsets is unsure, and the birefringence may owe something to that order.", "The remaining notes are on the crystal's structure and ground state.", "A non-collinear magnetic order, of which none was calculated, is likely to be lower.", "Without a U, the gap in r²SCAN of a compound with moments on an open d shell can be several times too narrow."]}, "run_times": {"this_property": ["HSE06 single point with band energies (30 atoms, 12 k-points, bands at 3 k-points, spin-polarised): 61 s on 32 vCPUs (Intel Xeon).", "r²SCAN single point with independent-particle optics, 2 runs (30 atoms, 120 k-points, spin-polarised): 2.1 min (1 k-point for the optics, 110 empty bands) and 81 min (153 empty bands, k·p interpolation between the k-points) on 16 vCPUs (Intel Xeon).", "Together these used 23 vCPU-hours."]}}